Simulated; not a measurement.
{"formula": "Tl2SrNpBr8", "space_group": "P2/m", "property": "magnetic ground state among collinear orders", "method": {"name": "r²SCAN+rVV10", "program": "dft", "known_error": "On compounds of Ce, Yb and the actinides in our tests, it told rightly whether a magnet has a net moment or is an antiferromagnet in 29 of 41, and gave moments to 30 of 43 that have no magnetic order."}, "notes": ["The moments are spins alone, and a site's is that within a sphere whose radius is about 0.4 of its atom's shortest bond.", "A label such as Br2 counts that element's sites, in the structure's order.", "A partly filled 5f shell has several states in r²SCAN, and a calculation can end in one that is up to 0.1 eV per atom above the lowest, with another gap and another ranking of the magnetic orders.", "The moments on neptunium are the spins alone, without the orbital moment, which opposes the spin and is usually as large or larger. The real moments on neptunium, and their order, may be quite different, or they may vanish.", "r²SCAN puts the filled 5f levels of neptunium too high and the empty ones too low, so the real gap may be much wider than r²SCAN's, as it was by 1.5 to 2 eV in our tests of three dioxides. The ground state leaves out spin–orbit coupling, which may narrow its gap."], "caution": "Some of these results are doubtful; see the notes after them.", "structure": {"cell": {"a": 7.501, "b": 8.958, "c": 6.787, "beta": 94.46}, "sites": [["Tl", "2i", 0, 0.2498, 0], ["Sr", "1g", 0.5, 0, 0.5], ["Np", "1h", 0.5, 0.5, 0.5], ["Br", "2m", 0.2714, 0, 0.1216], ["Br", "2n", 0.3106, 0.5, 0.1441], ["Br", "4o", 0.2732, 0.2737, 0.6191]], "relaxed_in": "r²SCAN+rVV10", "starting_structure": "a calculated one from the Alexandria database"}, "values": {"magnetic_order": "ferromagnetic", "kind_of_order_is_decided_in_this_method": false, "net_moment_μB_per_formula_unit": 3.0, "magnetisation_T": 0.077, "site_moments_μB": {"Np": 2.97, "Br2": -0.04}, "list_of_orders": [{"order": "spins opposed in all of the Np–Np pairs at 6.79 Å, none at 7.50 Å and all at 8.96 Å", "energy_meV_per_magnetic_atom": -183}, {"order": "spins opposed in all of the Np–Np pairs at 6.79 Å, all at 7.50 Å and all at 8.96 Å", "energy_meV_per_magnetic_atom": -183}, {"order": "spins opposed in none of the Np–Np pairs at 6.79 Å, none at 7.50 Å and all at 8.96 Å", "energy_meV_per_magnetic_atom": -183}, {"order": "spins opposed in all of the Np–Np pairs at 6.79 Å, none at 7.50 Å and none at 8.96 Å", "energy_meV_per_magnetic_atom": -0.3}, {"order": "parallel spins", "energy_meV_per_magnetic_atom": 0}]}, "ground_state": {"method": "r²SCAN+rVV10", "program": "dft", "energy_above_hull_meV_per_atom": 88}, "notes_on_the_results": {"notes": ["By their coarse meshes of k-points, the list's energies can be several meV off.", "The magnetic order is undecided, since the lowest states are too close to rank with confidence. One of them has opposed spins and no net moment, and the values are for another.", "No state is clearly lower than this one, of those found from 13 collinear starts. The list's distances and energies, per Np, are from rougher runs with fewer k-points, on the structure relaxed from parallel spins. With the full k-points, and relaxed only where that promised a gain, the best other state (spins opposed in all of the pairs at 6.79 Å, all at 7.50 Å and all at 8.96 Å) lies 0.1 meV per Np lower. That is so slight that parallel spins are shown by convention. The list leaves out further states, from −0.1 up.", "The rougher runs and the final ones disagree by far more than their k-points explain, so they probably reached different fillings of the orbitals. So the differences from parallel spins in the list aren't couplings of the spins, and the order is in doubt.", "Its bands and formation energy have no values with spin–orbit coupling, since the further runs for that didn't find the crystal's gap again, even without the coupling.", "The sizes of their spin moments in μB with the coupling, and in brackets without it, are: Np 2.82 (2.96), net 2.88 (3.00) per formula unit."]}}